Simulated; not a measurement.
{"formula": "Mg2AgAu", "space_group": "P4/mmm", "property": "orbital make-up of the electronic states", "method": {"name": "r²SCAN, with Löwdin's projections of the states", "program": "our DFT code", "known_error": "In our tests on 61 crystals, our DFT code and VASP agreed within 0.05 eV on a centre and 1 point on a share nine times in ten, but another choice of orbitals often changes a share by 10 to 60% of itself, and typically moves a centre by 0.1 eV, or by 0.3 for an early metal's d and 0.7 for a metal's p."}, "notes": ["Our DFT code projects the states on free atoms' orbitals, made orthogonal by Löwdin's method, and our own script averages over energy, so counts and shares are approximate.", "A shell's centre is the mean energy of the middle 80% of its filled states, over all its element's atoms, and its marks are the means around their 10% and 90% points. Its count includes its share of the bonds, so a formally empty shell has one too.", "Energies are from the Fermi level, and states are counted down to −12 eV. A shell may have gaps between its marks, so its centre is a mean and needn't be a level. Weight in a distant band can pull a mark far out, and the centre too.", "Densities of states are of both spins, and are converged to about 5%, except beside narrow peaks and in dips. Those at the Fermi level are averaged over about 0.1 eV, so beside a steep edge they take in its tail.", "These states are calculated without spin–orbit coupling, which would split Au 5d."], "caution": "Some of these results are doubtful; see the notes after them.", "values": {"filled_shells": {"Ag 4d": {"electrons_per_atom": 9.9, "centre_eV": -5.45, "lower_mark_eV": -6.2, "upper_mark_eV": -4.5}, "Au 5d": {"electrons_per_atom": 9.8, "centre_eV": -5.04, "lower_mark_eV": -6.0, "upper_mark_eV": -4.1}}, "states_at_the_fermi_level_per_eV_per_atom": 0.27, "mean_states_per_eV_per_atom_in_ranges_from_the_fermi_level": {"−1.5 to 0 eV": 0.29, "−0.3 to 0 eV": 0.28, "0 to 0.3 eV": 0.27, "0 to 1.5 eV": 0.26}, "shares_at_the_fermi_level_percent": {"Au 5d": 4, "Ag 4d": 2, "the rest": 94}, "states_at_the_fermi_level_per_eV_per_atom_of_its_element": {"Ag 4d": 0.027, "Au 5d": 0.043}}, "structure": {"cell": {"a": 4.593, "c": 3.354}, "sites": [["Mg", "2e", 0, 0.5, 0.5], ["Ag", "1a", 0, 0, 0], ["Au", "1c", 0.5, 0.5, 0]], "relaxed_in": "r²SCAN", "starting_structure": "a calculated one from the Open Quantum Materials Database"}, "ground_state": {"method": "r²SCAN", "program": "our DFT code", "energy_above_hull_meV_per_atom": 14, "magnetic_order": "none"}, "notes_on_the_results": {"notes": ["Within 1.5 eV of the Fermi level the density of states, per eV and atom and averaged over about 0.1 eV, is highest (0.31) at −1.10 eV. Within 1.5 eV of the Fermi level it is lowest (0.25) at +1.30 eV.", "The rest of the states lies in shells that aren't named, such as most elements' outer s, or in no orbital, as between the atoms. At the Fermi level it is so large that the named shells are a poor description. Most metals' empty p shells aren't projected on, so their neighbours' counts and shares take in part of that weight.", "The remaining notes are on the crystal's structure and ground state.", "The crystal lies 14 meV per atom above another structure of this formula, one from the Materials Project in space group Fm-3m."]}, "run_times": {"this_property": ["Our DFT code, r²SCAN single point with density of states (4 atoms, 704 k-points, 3,920-point k-mesh for the density of states): 23 s on 4 vCPUs (AMD EPYC)."]}}